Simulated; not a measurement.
{"formula": "CaMg5Sb4", "space_group": "P-3m1", "property": "electronic permittivity and Born charges", "method": {"name": "HSE06 perturbation theory, with the ions held, on the structure from r²SCAN+rVV10", "program": "dft", "known_error": "In our tests of HSE06 on 19 crystals without moments, the electronic permittivity was typically 2% from the measured one, and at worst 35% too low."}, "notes": ["The indices and the reflectance, at normal incidence, hold well below the gap and above the vibrations, and the polarisability is by Clausius and Mossotti's relation. A single permittivity is a mean over directions, and the single index and the reflectance follow from the mean electronic permittivity. The principal indices are listed lowest first, and the birefringence is their spread.", "Tensors have x along a and y in the plane of a and b, and a Born tensor is that of the atom at its site's listed position, with a row for each direction of the field. An element's sites are numbered in the structure's order.", "The structure's stability wasn't tested in HSE06.", "The values leave out spin–orbit coupling.", "The remaining notes are on the crystal's structure and ground state.", "Without spin–orbit coupling, a narrow gap in r²SCAN+rVV10 of a compound of Sb, Te, Hg or Tl can be too wide as well as too narrow.", "With spin–orbit coupling a gap in r²SCAN+rVV10 is usually too narrow, so it needn't be nearer the real one than the gap without."], "caution": "Some of these results are doubtful; see the notes after them.", "structure": {"cell": {"a": 4.599, "c": 14.75}, "sites": [["Ca", "1a", 0, 0, 0], ["Mg", "1b", 0, 0, 0.5], ["Mg", "2d", "1/3", "2/3", 0.1907], ["Mg", "2d", "1/3", "2/3", 0.6769], ["Sb", "2d", "1/3", "2/3", 0.3889], ["Sb", "2d", "1/3", "2/3", 0.874]], "relaxed_in": "r²SCAN+rVV10", "starting_structure": "a calculated one, made by putting other elements into a structure from the Materials Project or the Crystallography Open Database and relaxing it with the learned potential PET-OMat"}, "values": {"electronic_permittivity": 10.1, "refractive_index": 3.18, "principal_refractive_indices": [3.144, 3.144, 3.245], "birefringence": 0.101, "reflectance_below_the_gap": 0.272, "electronic_polarisability_Å3_per_formula_unit": 48.5, "electronic_permittivity_tensor": [[9.88, 0, 0], [0, 9.88, 0], [0, 0, 10.5]], "born_charges_e": [{"site": "Ca", "mean": 2.59, "tensor": [[2.36, 0, 0], [0, 2.36, 0], [0, 0, 3.06]]}, {"site": "Mg1", "mean": 2.95, "tensor": [[3.1, 0, 0], [0, 3.1, 0], [0, 0, 2.65]]}, {"site": "Mg2", "mean": 1.65}, {"site": "Mg3", "mean": 1.86, "tensor": [[1.9, 0, 0], [0, 1.9, 0], [0, 0, 1.77]]}, {"site": "Sb1", "mean": -3.19, "tensor": [[-3.34, 0, 0], [0, -3.34, 0], [0, 0, -2.89]]}, {"site": "Sb2", "mean": -3.09, "tensor": [[-2.95, 0, 0], [0, -2.95, 0], [0, 0, -3.38]]}]}, "ground_state": {"method": "r²SCAN+rVV10", "program": "dft", "energy_above_hull_meV_per_atom": 5, "magnetic_order": "none"}, "notes_on_the_results": {"notes": ["Those differ slightly, which adds to the error of any difference between the runs, and can by itself fail a check.", "The field's first k-mesh was too coarse, so HSE06's response is from a finer one.", "Where the gap without exact exchange is narrow or closed, as it is here, HSE06's electronic permittivity can be far off."]}, "run_times": {"this_property": ["HSE06 single point (10 atoms, 36 k-points): 27 s on 16 vCPUs (Intel Xeon).", "HSE06 DFPT permittivity and Born charges with their ground state, 2 runs (10 atoms): 6.8 min (36 k-points) and 22 min (72 k-points, 400-point k-mesh for the field's response in a reduced basis, 576-point k-mesh for the sum of the electric susceptibility, 9-point k-mesh for the exact exchange in that response) on 32 vCPUs.", "r²SCAN DFPT permittivity and Born charges with their ground state (10 atoms, 36 k-points): 2.1 min on 4 vCPUs (Intel Xeon).", "r²SCAN DFPT permittivity and Born charges with their ground state (10 atoms, 72 k-points, 243-point k-mesh for the density and further k-points of its own for the field's response): 49 s on 16 vCPUs (AMD EPYC).", "Together these used 16 vCPU-hours."]}}